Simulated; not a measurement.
{"formula": "Ag3Cd2PuO6", "space_group": "C2/m", "property": "refractive index and optical absorption", "method": {"name": "r²SCAN by independent particles, moved to HSE06's gap, without excitons, local fields, phonons or spin–orbit coupling", "program": "dft", "known_error": "We have no test on magnets, and in our tests on 54 other crystals with direct gaps over 1.2 eV, it missed the refractive index measured below the gap by 3% on average."}, "notes": ["Spin–orbit coupling, which is left out, splits a partly filled f shell, and may change the gap and this spectrum markedly.", "The onsets share the error of HSE06's gap. We have no test on such magnets, and in our tests on four magnetic dioxides of actinides HSE06 missed the measured gap by 0.3 eV on average.", "The remaining notes are on the crystal's structure and ground state.", "A partly filled 5f shell has several states in r²SCAN, and a calculation can end in one that is up to 0.1 eV per atom above the lowest, with another gap and another ranking of the magnetic orders.", "r²SCAN puts the filled 5f levels of plutonium too high and the empty ones too low, so the real gap may be much wider than r²SCAN's, as it was by 1.5 to 2 eV in our tests of three dioxides.", "r²SCAN can choose the wrong magnetic order, or give one to a crystal that really has none."], "caution": "Some of these results are doubtful; see the notes after them.", "structure": {"cell": {"a": 5.87, "b": 10.188, "c": 6.663, "beta": 107.3}, "sites": [["Ag", "2a", 0, 0, 0], ["Ag", "4g", 0, 0.3452, 0], ["Cd", "4h", 0, 0.1667, 0.5], ["Pu", "2d", 0, 0.5, 0.5], ["O", "4i", 0.1266, 0, 0.3232], ["O", "8j", 0.0969, 0.3431, 0.3236]], "relaxed_in": "r²SCAN", "starting_structure": "a calculated one from the Alexandria database"}, "values": {"refractive_index_at_long_wavelengths": 2.23, "electronic_permittivity": 4.98, "refractive_index_at_589_nm": 2.36, "refractive_index_at_589_nm_by_polarisation": {"at 10° from c": 2.35, "at 39° from b": 2.36, "at 41° from a": 2.37}, "birefringence_at_long_wavelengths": 0.014, "birefringence_at_589_nm": 0.024, "abbe_number": null, "onset_of_direct_absorption_at_1_per_μm_eV": 2.69, "onset_above_band_gap_eV": 0.64, "onset_of_direct_absorption_at_10_per_μm_eV": 3.81, "direct_absorption_at_589_nm_per_μm": 0.02, "efficiency_of_an_ideal_solar_cell_0.5_μm_thick_by_direct_absorption_percent": 10.1}, "ground_state": {"method": "r²SCAN", "program": "dft", "energy_above_hull_meV_per_atom": 20, "magnetic_order": "antiferromagnetic"}, "notes_on_the_results": {"notes": ["Every transition is moved up by 1.28 eV, which makes the least direct gap 2.09 eV, as in HSE06. The band gap in HSE06 is 2.05 eV, and without phonons nothing is absorbed between the two.", "The transition across r²SCAN's least direct gap is forbidden or nearly so: its Kane energy 2|p|²/m is under 0.01 eV. The first transition at that point whose mean Kane energy is 1 eV or more lies 2.82 eV higher.", "Direct absorption that is under 1 per μm, but can still matter in a thick piece, begins at the least direct gap of 2.09 eV.", "Some polarisation reaches 1 per μm at 2.56 eV, and at 2.77 eV all of them do, a spread of 0.20 eV. The first polarisation lies at 46° from b and the last at 30° from a, 82° apart. In between, the strongest absorption falls back to 1.5 per μm, at 2.68 eV.", "Up to 9 eV, the mean ε₂, smoothed by 0.1 eV, has a peak of 9.1 at 5.7 eV.", "Light of 589 nm lies above the direct gap, so the index there is the real part of a complex one, which we haven't tested and which can change fast with the wavelength. The mean index rises by 0.1197 from 656 to 486 nm, for an Abbe number of 11.4, which doesn't count, since the crystal absorbs at or near those wavelengths.", "Sunlight (AM1.5G) offers 13.5 mA/cm² above the band gap of 2.05 eV, of which a film 500 nm thick on a mirror, with no reflection at its front, absorbs 6.4. With only the radiative loss of a perfect absorber with that gap, a film's efficiency would be 10.1%. That is as uncertain as the absorption near the edge.", "The shift exceeds the gap that it corrects, so the strength of the absorption near the edge is uncertain. Where that absorption is strong, the index is uncertain too, even at long wavelengths. In a magnet one shift for all transitions is crude, and those within an ion's own shell, which colour many such crystals, are missing. With Pu, spin–orbit coupling could lower the edge by anything from almost nothing to about 1.2 eV, and no value from this spectrum is corrected for that. If p, d or f levels of Pu form a band edge, spin–orbit coupling mixes them, which can brighten a weak or forbidden transition, though not one that parity forbids, and can shrink the spread between polarisations. r²SCAN misplaces the f levels of Pu, so the transitions from or to them are unreliable.", "The remaining notes are on the crystal's structure and ground state.", "The ground state's moments on plutonium are the spins alone, without the orbital moments that spin–orbit coupling brings. The real moments on plutonium, and their order, may be quite different, or they may vanish.", "The ground state's band edges weren't searched for again with spin–orbit coupling, so its gap with that may be too wide."]}, "run_times": {"this_property": ["HSE06 single point with band energies, 2 runs (24 atoms, 24 k-points, bands at 4 k-points, spin-polarised): 44 to 61 min each on 16 vCPUs.", "PBEsol+U single point, 2 runs (24 atoms, 8 k-points, spin-polarised): 74 to 85 s each on 4 vCPUs (Intel Xeon).", "PBEsol+U search for the lowest filling of the orbitals (24 atoms, 8 k-points, spin-polarised, light settings): 4.6 min on 4 vCPUs (Intel Xeon).", "r²SCAN single point with independent-particle optics, with its SCF unconverged (24 atoms, 120 k-points, 103 empty bands, spin-polarised): 18 min on 16 vCPUs (Intel Xeon).", "r²SCAN single point with independent-particle optics, 2 runs (24 atoms, 120 k-points, spin-polarised): 13 min (1 k-point for the optics, 56 empty bands) and 32 min (103 empty bands, k·p interpolation between the k-points) on 32 vCPUs (Intel Xeon).", "Together these used 57 vCPU-hours."]}}